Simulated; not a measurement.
{"material": "amorphous SiO₂/largely crystalline HfO₂ with an oxide layer of 75% Ti and 25% W", "family": "dipole layers between amorphous silica and largely crystalline hafnia", "design": {"dopant": "W", "codopant": "Ti", "share": 75}, "added_cations_1e14_per_cm2": {"Ti": 5.44, "W": 1.81}, "method": "Learned potentials made this structure. NEP89 quenched the two films, and PET-MAD relaxed them, and then, with every mass set to 25 u, melted the middle of the stack at 5000 K, held it at 3200 K for 4.5 ps, cooled it to 1400 K in 9 ps and then to 100 K, and relaxed it. r²SCAN at 500 eV (PAW, Γ point, dipole correction) then relaxed it for up to 12 steps, towards 0.12 eV/Å. Atoms tagged 0 stayed where the potentials put them, and those tagged 2 moved as one body. The undoped stacks' and crystalline oxides' values were calculated beforehand in the DFT code, with the same PAW files. A threshold shift is the vacuum step of a blank, which is the same stack with a layer of HfO₂, less this stack's.", "check_against_measurements": "This method missed its check: for six elements, differences between mean shifts were 0.32 V off, where 0.25 was allowed and predicting no change gives 0.44. That supports a large change's direction, and not its size. The other quantities are unchecked. Measured with Ti alone, in other stacks: about +0.25 V for 1 nm of its oxide (Maeng et al., Applied Physics Letters 96, 082905, 2010). No measured shift was compared for W.", "limits": "There is no silicon channel, gate metal or fixed charge, and the layer was put at the interface by hand. The potentials have no explicit long-range electrostatics. PET-MAD's energies favour large dipoles more than r²SCAN's do, so it probably exaggerates differences between layers. The slab's free faces can set its gap. The melt's height is fixed by an assumed volume for each oxide, which the added thickness mostly repeats.", "note": "This is one small glass. Its step scatters from glass to glass by 0.6 to 1.2 V, depending on the layer, so only the mean of many is a prediction. A state's shares are as the DFT code divides it among the atoms, and another division would give other shares.", "zero_of_the_shifts": "The blank only adds HfO₂ to HfO₂, which should shift nothing, yet its vacuum step lies 0.26 ± 0.05 V from that of the stack with no layer, for an unknown cause. So the zero of these shifts is unsure by about that much, and those from the blank were mostly more negative than the measured ones. This layer's mean shift is negative from the blank and positive from the stack with no layer, so the calculation doesn't show which way it moves a threshold.", "threshold_shift_of_all_cells_V": {"mean": -0.244, "standard_error": 0.078, "cells": 125, "mean_from_the_stack_with_no_layer": 0.011}, "r2SCAN": {"vacuum_step_hafnia_less_silica_eV": -1.312, "slab_gap_eV": 3.153, "highest_filled_state_shares": {"O": 0.95, "Si": 0.0, "Hf": 0.04, "W": 0.0, "Ti": 0.01}, "lowest_empty_state_shares": {"O": 0.19, "Si": 0.0, "Hf": 0.03, "W": 0.02, "Ti": 0.76}, "threshold_shift_V": 0.346, "largest_force_left_eV_per_angstrom": 1.465, "dopants": {"Ti": {"effective_coordination_number": 4.42, "oxygen_bond_angstrom": 1.882, "share_of_its_oxygens_on_Si": 0.3, "share_of_its_oxygens_on_Hf": 0.63}, "W": {"effective_coordination_number": 4.78, "oxygen_bond_angstrom": 1.847, "share_of_its_oxygens_on_Si": 0.3, "share_of_its_oxygens_on_Hf": 0.2}}, "Si_O_Si_bridges": 42, "oxygens_on_one_Si": 12, "O_O_bonds": 0}, "HSE06_on_that_structure": {"vacuum_step_hafnia_less_silica_eV": -1.381, "slab_gap_eV": 4.388}, "structure_from_the_learned_potentials": {"cell_angstrom": [10.5, 10.5, 29.0], "elements": "O Si Si Si O O O Si O O O O O O O Si O O Si Si O O Si O O Si O O Si O Si O Si O Si O O O Si O O O O O Si Si O O O Si O O O O Si O O Si O O O O O Si O Si O Si Si Si O O O O Hf O O O Hf Hf O Hf O Hf Hf O O Hf O O O O Hf O O O O Hf Hf O O O Hf O O Hf O O O O Hf O Hf Hf O O Hf Hf Hf O O O O O O O O O Hf O O Hf Hf Hf Hf O O O O Hf O O O O O O O O W Ti Ti O O O O O O O O Ti Ti O Ti Ti O W O O O O", "tags": "00010101100101010011101101110001011110000001000010010101011110101100010112121211111222221212111212222222112122211212121121221211112122121122211111111111111111111111111111", "positions_angstrom": [[7.743, 0.365, 5.423], [9.655, 6.299, 8.042], [7.18, 1.645, 6.298], [8.349, 5.121, 13.359], [1.966, 5.513, 5.625], [2.623, 3.885, 9.606], [10.245, 7.582, 7.257], [2.547, 9.552, 10.161], [10.461, 1.756, 13.597], [6.762, 8.245, 5.228], [7.498, 1.3, 7.876], [9.453, 0.658, 9.974], [8.402, 5.485, 7.391], [8.935, 8.55, 10.965], [0.429, 5.288, 7.963], [9.876, 0.236, 13.684], [3.124, 0.401, 6.649], [3.268, 7.054, 7.387], [8.457, 7.023, 10.798], [2.223, 3.261, 11.063], [6.952, 6.836, 10.271], [9.973, 4.476, 5.671], [5.562, 6.21, 10.808], [3.101, 4.206, 15.922], [5.882, 6.712, 7.216], [3.845, 8.108, 12.4], [8.49, 6.282, 12.241], [7.183, 10.169, 10.032], [1.796, 0.036, 7.519], [5.55, 1.588, 6.098], [4.544, 6.226, 7.974], [1.129, 10.142, 10.69], [3.195, 3.532, 8.066], [9.409, 6.48, 9.618], [0.258, 3.351, 13.446], [2.073, 6.633, 15.895], [1.465, 3.974, 12.396], [1.057, 1.199, 8.414], [6.973, 10.341, 8.425], [4.412, 6.795, 5.089], [4.245, 4.676, 7.592], [9.366, 8.758, 5.237], [4.045, 2.17, 8.174], [5.642, 4.65, 11.243], [7.913, 9.271, 5.818], [8.308, 4.665, 5.994], [7.144, 5.593, 5.19], [2.264, 9.379, 8.565], [1.01, 2.219, 10.794], [2.872, 6.86, 5.81], [5.365, 10.351, 8.067], [4.57, 6.398, 9.556], [7.734, 9.245, 7.466], [5.065, 7.109, 12.048], [6.051, 6.814, 5.604], [8.841, 0.079, 12.432], [7.751, 3.126, 5.968], [8.596, 10.119, 10.888], [3.648, 0.232, 10.468], [4.666, 8.142, 16.442], [8.982, 9.936, 17.723], [1.903, 3.441, 7.054], [0.82, 4.042, 14.794], [0.908, 4.65, 6.531], [2.946, 8.26, 11.021], [8.324, 9.554, 16.259], [0.64, 10.018, 6.548], [0.274, 8.526, 6.057], [4.538, 0.976, 7.216], [0.53, 0.955, 9.939], [1.712, 7.989, 5.419], [0.75, 9.806, 13.843], [2.734, 5.647, 18.309], [2.16, 5.849, 22.09], [9.684, 2.472, 19.706], [10.133, 2.353, 21.883], [8.106, 5.837, 17.71], [2.161, 9.349, 22.093], [4.914, 2.282, 19.752], [4.224, 5.767, 19.848], [5.547, 1.605, 17.938], [10.159, 5.896, 19.666], [10.234, 7.916, 15.811], [3.626, 9.348, 23.49], [6.291, 0.605, 22.388], [7.406, 2.356, 22.091], [4.878, 5.854, 21.906], [6.291, 7.603, 22.388], [4.053, 0.737, 15.77], [4.921, 0.602, 23.863], [8.837, 0.583, 19.882], [7.737, 4.105, 23.907], [10.237, 9.332, 19.555], [6.16, 3.895, 20.149], [0.838, 4.057, 20.309], [7.403, 9.354, 22.093], [0.157, 5.581, 17.623], [3.626, 2.347, 23.49], [8.883, 2.353, 23.471], [10.175, 7.603, 23.838], [7.735, 0.606, 23.906], [10.132, 5.852, 21.883], [3.625, 5.848, 23.488], [4.878, 9.353, 21.907], [2.317, 9.164, 15.741], [2.309, 5.394, 14.261], [2.478, 7.597, 23.906], [0.648, 2.821, 18.246], [2.478, 4.098, 23.906], [4.922, 7.599, 23.863], [1.046, 0.598, 22.371], [5.739, 5.888, 18.572], [2.667, 7.915, 17.532], [1.046, 4.098, 22.368], [3.544, 7.692, 19.522], [2.478, 0.598, 23.911], [7.159, 4.237, 18.406], [8.883, 5.852, 23.47], [2.086, 2.393, 19.637], [3.544, 3.851, 20.206], [10.177, 4.1, 23.839], [0.717, 7.528, 20.313], [10.174, 0.603, 23.839], [4.922, 4.102, 23.864], [6.037, 7.744, 20.314], [4.879, 2.355, 21.907], [6.126, 0.619, 20.244], [9.351, 3.94, 12.941], [4.599, 9.442, 19.844], [6.91, 10.408, 16.378], [2.161, 2.347, 22.092], [7.044, 7.465, 18.54], [1.046, 7.599, 22.368], [8.882, 9.352, 23.471], [7.36, 0.609, 18.468], [7.405, 5.853, 22.091], [0.678, 6.538, 13.653], [8.801, 4.351, 19.805], [7.736, 7.603, 23.905], [6.291, 4.104, 22.389], [10.131, 9.353, 21.883], [1.386, 1.394, 15.869], [3.502, 0.895, 20.061], [0.817, 0.828, 20.17], [3.209, 2.859, 17.95], [4.966, 2.916, 14.557], [8.866, 7.638, 19.425], [8.679, 5.65, 14.867], [2.393, 0.346, 15.0], [4.529, 2.861, 16.417], [4.206, 0.81, 12.098], [1.069, 8.86, 18.203], [9.026, 10.26, 14.987], [2.782, 1.025, 13.348], [3.959, 4.832, 13.251], [4.458, 9.588, 12.761], [2.96, 7.484, 13.586], [6.864, 4.426, 13.45], [6.121, 9.322, 18.413], [1.854, 4.407, 17.292], [1.12, 7.948, 14.583], [7.87, 7.975, 16.503], [5.024, 9.79, 16.772], [9.29, 6.476, 16.33], [3.633, 2.748, 11.702], [5.276, 3.615, 12.863], [8.165, 2.459, 18.22], [5.753, 1.866, 12.319], [3.652, 9.764, 18.043], [5.874, 3.87, 16.863]]}, "structure_after_r2SCAN": {"cell_angstrom": [10.5, 10.5, 29.0], "elements": "O Si Si Si O O O Si O O O O O O O Si O O Si Si O O Si O O Si O O Si O Si O Si O Si O O O Si O O O O O Si Si O O O Si O O O O Si O O Si O O O O O Si O Si O Si Si Si O O O O Hf O O O Hf Hf O Hf O Hf Hf O O Hf O O O O Hf O O O O Hf Hf O O O Hf O O Hf O O O O Hf O Hf Hf O O Hf Hf Hf O O O O O O O O O Hf O O Hf Hf Hf Hf O O O O Hf O O O O O O O O W Ti Ti O O O O O O O O Ti Ti O Ti Ti O W O O O O", "tags": "00010101100101010011101101110001011110000001000010010101011110101100010112121211111222221212111212222222112122211212121121221211112122121122211111111111111111111111111111", "positions_angstrom": [[7.743, 0.365, 5.423], [9.655, 6.299, 8.042], [7.18, 1.645, 6.298], [8.299, 5.199, 13.223], [1.966, 5.513, 5.625], [2.597, 3.952, 9.562], [10.245, 7.582, 7.257], [2.569, 9.594, 10.146], [10.446, 1.99, 13.538], [6.762, 8.245, 5.228], [7.498, 1.3, 7.876], [9.474, 0.698, 9.906], [8.402, 5.485, 7.391], [8.979, 8.649, 10.972], [0.429, 5.288, 7.963], [9.842, 0.479, 13.579], [3.124, 0.401, 6.649], [3.268, 7.054, 7.387], [8.457, 7.145, 10.714], [2.236, 3.32, 11.014], [6.991, 7.014, 10.055], [9.973, 4.476, 5.671], [5.667, 6.336, 10.696], [3.069, 4.627, 15.632], [5.882, 6.712, 7.216], [3.985, 8.19, 12.324], [8.325, 6.396, 12.143], [7.175, 10.207, 10.029], [1.796, 0.036, 7.519], [5.55, 1.588, 6.098], [4.544, 6.226, 7.974], [1.173, 10.214, 10.695], [3.195, 3.532, 8.066], [9.462, 6.539, 9.614], [0.268, 3.568, 13.391], [1.709, 6.821, 15.573], [1.566, 4.068, 12.381], [1.057, 1.199, 8.414], [6.973, 10.341, 8.425], [4.412, 6.795, 5.089], [4.245, 4.676, 7.592], [9.366, 8.758, 5.237], [4.045, 2.17, 8.174], [5.806, 4.767, 11.068], [7.913, 9.271, 5.818], [8.308, 4.665, 5.994], [7.144, 5.593, 5.19], [2.264, 9.379, 8.565], [1.006, 2.296, 10.781], [2.872, 6.86, 5.81], [5.365, 10.351, 8.067], [4.554, 6.467, 9.543], [7.734, 9.245, 7.466], [5.252, 7.264, 11.953], [6.051, 6.814, 5.604], [8.8, 0.285, 12.345], [7.751, 3.126, 5.968], [8.599, 10.208, 10.844], [3.7, 0.259, 10.392], [5.064, 8.113, 16.471], [8.706, 10.413, 17.493], [1.903, 3.441, 7.054], [0.748, 4.371, 14.713], [0.908, 4.65, 6.531], [3.008, 8.313, 11.004], [8.093, 9.974, 16.043], [0.64, 10.018, 6.548], [0.274, 8.526, 6.057], [4.538, 0.976, 7.216], [0.546, 1.011, 9.939], [1.712, 7.989, 5.419], [0.675, 10.005, 13.664], [2.287, 6.084, 17.976], [1.727, 6.186, 21.731], [9.308, 2.811, 19.525], [9.7, 2.691, 21.525], [7.665, 6.173, 17.525], [1.728, 9.687, 21.734], [4.545, 2.674, 19.427], [3.681, 6.184, 19.53], [5.706, 2.527, 17.706], [9.421, 6.424, 19.273], [9.951, 8.06, 15.193], [3.193, 9.685, 23.132], [5.858, 0.942, 22.03], [6.973, 2.694, 21.732], [4.445, 6.192, 21.548], [5.858, 7.94, 22.03], [4.072, 0.723, 15.36], [4.488, 0.939, 23.504], [8.383, 0.956, 19.757], [7.304, 4.442, 23.548], [9.724, 9.672, 19.243], [5.893, 4.103, 19.875], [0.433, 4.195, 19.925], [6.97, 9.692, 21.735], [-0.286, 6.216, 17.335], [3.193, 2.685, 23.132], [8.45, 2.691, 23.112], [9.742, 7.941, 23.479], [7.302, 0.944, 23.547], [9.699, 6.19, 21.525], [3.192, 6.186, 23.13], [4.445, 9.691, 21.549], [2.301, 9.191, 15.424], [2.412, 5.585, 13.877], [2.045, 7.935, 23.548], [0.659, 3.631, 17.524], [2.045, 4.436, 23.548], [4.489, 7.937, 23.505], [0.613, 0.936, 22.013], [5.231, 5.983, 18.336], [2.127, 8.232, 17.339], [0.613, 4.436, 22.01], [3.0, 8.125, 19.282], [2.045, 0.935, 23.553], [6.809, 4.393, 18.073], [8.45, 6.19, 23.112], [1.765, 2.856, 19.062], [3.121, 4.228, 19.9], [9.744, 4.437, 23.481], [0.18, 7.899, 19.952], [9.741, 0.94, 23.48], [4.489, 4.439, 23.506], [5.531, 8.015, 19.894], [4.446, 2.692, 21.549], [5.684, 0.958, 19.907], [9.437, 4.173, 12.742], [4.161, 9.876, 19.488], [6.652, 10.763, 16.076], [1.728, 2.684, 21.734], [6.319, 7.683, 18.004], [0.613, 7.937, 22.01], [8.449, 9.69, 23.112], [7.07, 1.032, 18.245], [6.972, 6.191, 21.733], [0.787, 6.722, 13.148], [8.41, 4.692, 19.525], [7.303, 7.94, 23.547], [5.858, 4.441, 22.031], [9.698, 9.69, 21.525], [1.462, 1.486, 15.702], [3.111, 1.172, 19.625], [0.402, 1.349, 19.606], [3.305, 3.054, 17.712], [4.85, 3.045, 14.287], [8.31, 8.135, 19.011], [8.519, 5.74, 14.728], [2.385, 0.432, 14.739], [4.504, 3.477, 16.112], [4.246, 0.877, 11.994], [0.588, 9.196, 17.833], [8.959, 10.623, 14.878], [2.69, 1.127, 13.072], [4.029, 4.971, 12.891], [4.507, 9.682, 12.742], [3.134, 7.518, 13.506], [6.915, 4.342, 13.282], [5.811, 9.797, 18.142], [1.372, 5.005, 16.702], [0.982, 8.057, 14.245], [7.701, 8.392, 16.227], [4.926, 9.856, 16.444], [8.912, 6.879, 16.054], [3.689, 2.803, 11.531], [5.311, 3.669, 12.61], [8.139, 2.784, 17.861], [5.805, 1.914, 12.118], [3.4, 9.906, 17.557], [5.848, 4.532, 16.232]]}, "run_times": ["melt and quench of 2 cells with the learned potential PET-MAD, 64 runs (170 atoms): 3,708 to 6,446 s each on 4 vCPUs (AMD EPYC).", "r²SCAN relaxation, 128 runs (170 atoms): 111 to 1,023 s each on 16 vCPUs (AMD EPYC, Intel Xeon).", "HSE06 single point, 4 runs (170 atoms): 633 to 946 s each on 16 vCPUs (AMD EPYC, Intel Xeon)."]}